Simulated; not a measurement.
{"material": "amorphous SiO₂/largely crystalline HfO₂ with an oxide layer of 75% Li and 25% Ta", "family": "dipole layers between amorphous silica and largely crystalline hafnia", "design": {"dopant": "Ta", "codopant": "Li", "share": 75}, "added_cations_1e14_per_cm2": {"Li": 5.44, "Ta": 1.81}, "method": "Learned potentials made this structure. NEP89 quenched the two films, and PET-MAD relaxed them, and then, with every mass set to 25 u, melted the middle of the stack at 5000 K, held it at 3200 K for 4.5 ps, cooled it to 1400 K in 9 ps and then to 100 K, and relaxed it. r²SCAN at 500 eV (PAW, Γ point, dipole correction) then relaxed it for up to 12 steps, towards 0.12 eV/Å. Atoms tagged 0 stayed where the potentials put them, and those tagged 2 moved as one body. The undoped stacks' and crystalline oxides' values were calculated beforehand in the DFT code, with the same PAW files. A threshold shift is the vacuum step of a blank, which is the same stack with a layer of HfO₂, less this stack's.", "check_against_measurements": "This method missed its check: for six elements, differences between mean shifts were 0.32 V off, where 0.25 was allowed and predicting no change gives 0.44. That supports a large change's direction, and not its size. The other quantities are unchecked. No measured shift was compared for Li.", "limits": "There is no silicon channel, gate metal or fixed charge, and the layer was put at the interface by hand. The potentials have no explicit long-range electrostatics. PET-MAD's energies favour large dipoles more than r²SCAN's do, so it probably exaggerates differences between layers. The slab's free faces can set its gap. The melt's height is fixed by an assumed volume for each oxide, which the added thickness mostly repeats.", "note": "This is one small glass. Its step scatters from glass to glass by 0.6 to 1.2 V, depending on the layer, so only the mean of many is a prediction. A state's shares are as the DFT code divides it among the atoms, and another division would give other shares.", "zero_of_the_shifts": "The blank only adds HfO₂ to HfO₂, which should shift nothing, yet its vacuum step lies 0.26 ± 0.05 V from that of the stack with no layer, for an unknown cause. So the zero of these shifts is unsure by about that much, and those from the blank were mostly more negative than the measured ones.", "threshold_shift_of_all_cells_V": {"mean": -0.899, "standard_error": 0.077, "cells": 127, "mean_from_the_stack_with_no_layer": -0.644}, "r2SCAN": {"vacuum_step_hafnia_less_silica_eV": -1.002, "slab_gap_eV": 3.823, "highest_filled_state_shares": {"O": 0.96, "Si": 0.0, "Hf": 0.04, "Li": 0.0, "Ta": 0.0}, "lowest_empty_state_shares": {"O": 0.45, "Si": 0.0, "Hf": 0.53, "Li": 0.01, "Ta": 0.01}, "threshold_shift_V": -0.823, "largest_force_left_eV_per_angstrom": 0.043, "dopants": {"Li": {"effective_coordination_number": 2.56, "oxygen_bond_angstrom": 1.917, "share_of_its_oxygens_on_Si": 0.69, "share_of_its_oxygens_on_Hf": 0.31}, "Ta": {"effective_coordination_number": 5.45, "oxygen_bond_angstrom": 1.982, "share_of_its_oxygens_on_Si": 0.27, "share_of_its_oxygens_on_Hf": 0.64}}, "Si_O_Si_bridges": 42, "oxygens_on_one_Si": 12, "O_O_bonds": 0}, "structure_from_the_learned_potentials": {"cell_angstrom": [10.5, 10.5, 28.0], "elements": "O Si O O O O O O Si Si O O O Si O O O Si O O Si O O O Si Si O Si Si Si Si O O O O O O Si Si O Si O Si O O O O O Si Si O O O Si O O O Si O O Si O Si O O Si Si O O O O O Hf O O O Hf O O O O O O O O O Hf O Hf O O O O O O O Hf O O O O O Hf O Hf O O O Hf O Hf Hf Hf O O O Hf O Hf Hf O O O Hf Hf O Hf O Hf O O Hf O O O Hf O Hf Hf Hf O Hf O O Li Li O O Li O O Li Ta O O O Li Ta Li O", "tags": "1100001100011111010100011011000110001000100101011100010010010101011010002121112222112222121221221112211112122222121211112112212221221111121221111111111111111111", "positions_angstrom": [[0.575, 4.256, 11.828], [0.721, 1.17, 9.311], [7.84, 9.416, 5.694], [8.157, 5.403, 7.483], [1.144, 0.239, 5.94], [3.814, 4.537, 5.681], [5.725, 9.011, 10.528], [6.638, 0.937, 9.801], [5.002, 1.686, 6.216], [2.759, 5.348, 6.644], [5.724, 2.92, 5.47], [3.311, 1.99, 11.285], [4.168, 0.185, 9.393], [3.849, 6.75, 15.598], [8.762, 5.328, 12.31], [3.938, 7.312, 11.656], [7.448, 3.324, 8.991], [9.987, 5.323, 11.248], [1.737, 1.59, 8.063], [3.55, 9.922, 11.835], [8.158, 5.497, 5.855], [0.932, 2.723, 5.742], [3.029, 6.828, 6.062], [9.383, 5.004, 9.788], [10.082, 8.225, 11.741], [9.995, 9.21, 8.746], [9.713, 8.779, 10.258], [0.135, 2.678, 11.998], [6.322, 9.556, 6.26], [4.019, 7.942, 6.678], [8.679, 4.283, 8.533], [5.341, 5.797, 10.003], [0.206, 6.754, 11.361], [1.177, 5.092, 6.542], [6.14, 9.698, 7.878], [0.122, 8.522, 5.698], [9.119, 2.776, 12.607], [4.744, 5.787, 8.54], [5.435, 4.437, 5.925], [9.903, 0.354, 8.796], [4.884, 5.943, 11.563], [5.652, 0.36, 5.599], [0.051, 3.935, 6.32], [5.635, 2.44, 12.533], [9.838, 3.474, 7.715], [5.152, 3.153, 10.019], [8.956, 8.503, 7.734], [1.678, 0.22, 10.24], [3.206, 0.506, 10.647], [6.178, 2.356, 9.098], [4.578, 7.365, 8.114], [5.369, 8.294, 5.846], [9.338, 4.465, 5.366], [4.722, 8.764, 11.819], [8.583, 6.984, 5.455], [2.973, 9.179, 6.587], [0.16, 2.21, 10.421], [1.333, 9.26, 6.544], [5.412, 1.902, 7.761], [4.081, 4.563, 11.92], [9.041, 8.372, 6.112], [3.991, 9.359, 19.143], [1.845, 1.586, 6.443], [5.577, 8.878, 13.157], [5.596, 4.886, 7.487], [4.562, 3.034, 11.531], [5.711, 10.144, 9.367], [3.397, 1.702, 6.033], [0.691, 8.936, 12.633], [3.217, 5.222, 8.226], [0.969, 8.95, 8.101], [6.674, 5.241, 5.226], [6.507, 7.682, 22.348], [9.284, 5.02, 16.557], [10.463, 5.943, 22.721], [10.293, 3.254, 14.808], [6.85, 5.058, 16.101], [2.168, 0.183, 14.825], [2.405, 9.439, 22.768], [5.21, 9.431, 22.717], [2.724, 4.184, 20.944], [0.004, 4.195, 20.758], [6.786, 8.771, 18.166], [4.698, 0.202, 16.788], [2.406, 5.933, 22.762], [7.979, 0.685, 20.957], [6.505, 0.682, 22.344], [7.651, 9.436, 22.774], [2.961, 3.951, 17.429], [0.01, 0.686, 20.761], [6.967, 0.908, 15.017], [10.456, 2.446, 22.712], [2.729, 0.684, 20.953], [7.187, 8.548, 15.408], [5.26, 7.676, 20.759], [7.982, 7.689, 20.963], [0.535, 6.041, 16.261], [3.7, 2.57, 18.909], [7.912, 6.027, 14.688], [5.253, 4.181, 20.751], [2.399, 2.438, 22.763], [8.317, 0.504, 17.193], [6.625, 10.077, 16.469], [9.317, 9.372, 19.098], [3.482, 0.592, 18.302], [0.012, 7.7, 20.768], [1.587, 0.28, 18.112], [7.976, 4.19, 20.951], [3.844, 5.933, 21.235], [7.647, 2.435, 22.763], [9.094, 5.939, 21.247], [1.256, 4.188, 22.341], [5.081, 7.72, 18.571], [5.259, 0.678, 20.756], [2.725, 5.675, 16.245], [5.209, 5.927, 22.713], [8.6, 7.74, 18.264], [1.022, 4.63, 17.819], [9.584, 4.187, 18.394], [5.869, 4.502, 18.803], [5.204, 2.434, 22.71], [0.1, 5.853, 14.365], [4.244, 5.852, 19.063], [1.262, 7.689, 22.351], [1.256, 0.688, 22.346], [7.506, 3.804, 17.874], [3.845, 9.434, 21.24], [7.652, 5.932, 22.772], [9.089, 2.439, 21.238], [7.656, 3.548, 14.961], [10.461, 9.447, 22.732], [3.84, 2.435, 21.233], [9.935, 0.584, 14.672], [5.279, 6.039, 15.23], [6.633, 6.238, 17.951], [7.091, 7.598, 13.62], [10.071, 7.628, 16.934], [6.502, 4.183, 22.339], [10.14, 0.644, 18.451], [9.098, 9.439, 21.252], [2.73, 7.687, 20.956], [8.678, 1.781, 15.594], [9.377, 2.361, 19.174], [9.071, 5.974, 19.146], [2.062, 7.46, 12.933], [3.347, 9.329, 15.338], [4.2, 7.814, 16.808], [6.16, 6.25, 12.45], [5.582, 1.717, 14.161], [10.441, 1.877, 16.813], [8.726, 8.252, 12.674], [9.927, 9.345, 14.034], [1.102, 1.641, 15.028], [2.47, 2.64, 16.119], [5.022, 4.119, 17.066], [1.145, 1.88, 13.013], [1.788, 10.381, 12.895], [9.161, 4.588, 14.029], [7.417, 2.218, 12.052], [3.034, 7.583, 14.519]]}, "structure_after_r2SCAN": {"cell_angstrom": [10.5, 10.5, 28.0], "elements": "O Si O O O O O O Si Si O O O Si O O O Si O O Si O O O Si Si O Si Si Si Si O O O O O O Si Si O Si O Si O O O O O Si Si O O O Si O O O Si O O Si O Si O O Si Si O O O O O Hf O O O Hf O O O O O O O O O Hf O Hf O O O O O O O Hf O O O O O Hf O Hf O O O Hf O Hf Hf Hf O O O Hf O Hf Hf O O O Hf Hf O Hf O Hf O O Hf O O O Hf O Hf Hf Hf O Hf O O Li Li O O Li O O Li Ta O O O Li Ta Li O", "tags": "1100001100011111010100011011000110001000100101011100010010010101011010002121112222112222121221221112211112122222121211112112212221221111121221111111111111111111", "positions_angstrom": [[0.505, 4.146, 11.898], [0.741, 1.138, 9.305], [7.84, 9.416, 5.694], [8.157, 5.403, 7.483], [1.144, 0.239, 5.94], [3.814, 4.537, 5.681], [5.729, 8.956, 10.478], [6.64, 0.916, 9.802], [5.002, 1.686, 6.216], [2.759, 5.348, 6.644], [5.724, 2.92, 5.47], [3.243, 1.924, 11.256], [4.168, 0.159, 9.379], [3.578, 6.258, 15.471], [8.686, 5.259, 12.329], [3.916, 7.246, 11.6], [7.448, 3.324, 8.991], [9.939, 5.23, 11.3], [1.737, 1.59, 8.063], [3.588, 9.855, 11.813], [8.158, 5.497, 5.855], [0.932, 2.723, 5.742], [3.029, 6.828, 6.062], [9.374, 4.961, 9.811], [10.098, 8.134, 11.707], [9.995, 9.21, 8.746], [9.723, 8.714, 10.238], [0.071, 2.56, 11.988], [6.322, 9.556, 6.26], [4.019, 7.942, 6.678], [8.679, 4.283, 8.533], [5.328, 5.742, 10.0], [0.203, 6.644, 11.378], [1.177, 5.092, 6.542], [6.14, 9.698, 7.878], [0.122, 8.522, 5.698], [9.019, 2.672, 12.489], [4.744, 5.787, 8.54], [5.435, 4.437, 5.925], [9.903, 0.354, 8.796], [4.815, 5.847, 11.541], [5.652, 0.36, 5.599], [0.051, 3.935, 6.32], [5.514, 2.346, 12.564], [9.838, 3.474, 7.715], [5.149, 3.093, 10.044], [8.956, 8.503, 7.734], [1.677, 0.139, 10.206], [3.196, 0.433, 10.632], [6.186, 2.342, 9.101], [4.578, 7.365, 8.114], [5.369, 8.294, 5.846], [9.338, 4.465, 5.366], [4.744, 8.673, 11.771], [8.583, 6.984, 5.455], [2.973, 9.179, 6.587], [0.187, 2.172, 10.406], [1.333, 9.26, 6.544], [5.412, 1.902, 7.761], [3.975, 4.488, 11.867], [9.041, 8.372, 6.112], [3.697, 8.697, 19.025], [1.845, 1.586, 6.443], [5.646, 8.692, 13.079], [5.596, 4.886, 7.487], [4.489, 2.961, 11.525], [5.711, 10.126, 9.362], [3.397, 1.702, 6.033], [0.735, 8.83, 12.565], [3.217, 5.222, 8.226], [0.969, 8.95, 8.101], [6.674, 5.241, 5.226], [6.264, 7.019, 22.218], [9.129, 4.525, 16.476], [10.22, 5.28, 22.592], [10.1, 2.948, 14.761], [6.517, 4.599, 15.913], [1.831, -0.163, 14.779], [2.162, 8.777, 22.639], [4.967, 8.768, 22.588], [2.481, 3.521, 20.815], [-0.239, 3.532, 20.629], [6.541, 8.146, 18.07], [4.422, -0.373, 16.762], [2.163, 5.271, 22.633], [7.737, 0.022, 20.828], [6.263, 0.02, 22.215], [7.409, 8.773, 22.645], [2.785, 3.512, 17.462], [-0.232, 0.023, 20.632], [6.648, 0.634, 15.183], [10.213, 1.784, 22.583], [2.486, 0.022, 20.824], [7.043, 8.206, 15.336], [5.018, 7.013, 20.63], [7.739, 7.026, 20.834], [0.337, 5.579, 16.275], [3.455, 1.944, 18.821], [7.672, 5.706, 14.694], [5.01, 3.518, 20.622], [2.157, 1.776, 22.634], [8.112, -0.006, 17.19], [6.406, 9.619, 16.474], [9.055, 8.763, 19.011], [3.185, -0.024, 18.237], [-0.231, 7.038, 20.639], [1.283, -0.26, 17.917], [7.733, 3.528, 20.822], [3.601, 5.27, 21.105], [7.404, 1.773, 22.634], [8.851, 5.276, 21.118], [1.013, 3.525, 22.212], [4.847, 7.094, 18.457], [5.016, 0.015, 20.627], [2.485, 5.198, 16.164], [4.966, 5.264, 22.584], [8.365, 7.092, 18.215], [0.878, 4.184, 17.858], [9.488, 3.499, 18.24], [5.773, 3.814, 18.66], [4.962, 1.771, 22.581], [-0.094, 5.558, 14.38], [4.018, 5.15, 18.904], [1.019, 7.026, 22.222], [1.014, 0.025, 22.217], [7.341, 3.086, 17.592], [3.602, 8.772, 21.111], [7.409, 5.269, 22.643], [8.846, 1.777, 21.109], [7.432, 3.184, 14.768], [10.219, 8.784, 22.603], [3.597, 1.772, 21.104], [9.634, 0.343, 14.79], [4.933, 5.441, 15.07], [6.427, 5.596, 17.84], [7.143, 7.37, 13.529], [9.864, 7.142, 16.943], [6.259, 3.52, 22.21], [9.855, 0.056, 18.386], [8.855, 8.776, 21.123], [2.487, 7.024, 20.827], [8.342, 1.523, 15.752], [9.05, 1.738, 19.112], [8.828, 5.289, 19.027], [2.005, 7.271, 12.768], [3.05, 8.936, 15.264], [4.025, 7.251, 16.698], [6.089, 6.068, 12.446], [5.435, 1.551, 14.179], [10.13, 1.69, 16.935], [8.768, 8.138, 12.663], [10.084, 9.183, 14.072], [0.822, 1.351, 15.025], [2.197, 2.26, 16.111], [4.841, 3.522, 16.96], [0.99, 1.662, 13.01], [1.784, 10.273, 12.86], [8.988, 4.308, 14.002], [7.297, 2.066, 12.094], [2.827, 7.182, 14.424]]}, "run_times": ["melt and quench of 2 cells with the learned potential PET-MAD, 64 runs (160 atoms): 2,686 to 5,239 s each on 4 vCPUs (AMD EPYC, Intel Xeon).", "r²SCAN relaxation, 127 runs (160 atoms): 99 to 911 s each on 16 vCPUs (AMD EPYC, Intel Xeon).", "HSE06 single point, 3 runs (160 atoms): 622 to 738 s each on 16 vCPUs (Intel Xeon)."]}